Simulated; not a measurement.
{"formula": "GeS", "space_group": "P6_3mc", "property": "band gap", "method": {"name": "HSE06, without phonons or spin–orbit coupling, but for the values that name the coupling", "program": "dft", "known_error": "In our tests on 27 semiconductors to which it gave under 1 eV, HSE06 missed the measured gap by 0.2 eV on average."}, "notes": ["HSE06's band edges were sought on its k-mesh, at points where the ground state's bands lie at or near their edges, and where its own levels pointed to a narrower gap. So a place that symmetry doesn't fix is usually taken from those bands, and is only rough.", "Coordinates of k are in the reciprocal axes of the conventional cell."], "structure": {"cell": {"a": 3.485, "c": 8.922}, "sites": [["Ge", "2a", 0, 0, 0], ["S", "2b", "1/3", "2/3", 0.1505]], "relaxed_in": "r²SCAN+rVV10", "starting_structure": "a calculated one from the Alexandria database"}, "values": {"band_gap_eV": 0.94, "gap_type": "indirect", "valence_top_at": "Γ", "conduction_bottom_at": "near k = (0.42, 0, 0)", "least_direct_gap_eV": 2.17, "least_direct_gap_at": "Γ", "band_gap_with_spin_orbit_eV": 0.92}, "measured": ["Measured on GeS (Pnma): band gap 1.59 eV (single crystal, room-temperature absorption).", "Measured on GeS (orthorhombic, Pnma): band gap 1.65 eV (direct).", "Measured on GeS (orthorhombic layered, Pnma): band gap 1.69 eV (80 K, optical absorption).", "Measured on GeS (Pnma): smallest direct gap 1.6 eV (single crystal, room-temperature absorption)."], "ground_state": {"method": "r²SCAN+rVV10", "program": "dft", "energy_above_hull_meV_per_atom": 85, "band_gap_eV": 0.58, "magnetic_order": "none"}, "notes_on_the_results": {"notes": ["The gap with spin–orbit coupling is HSE06's, less the 0.02 eV that the coupling takes from the gap in r²SCAN on this structure.", "The remaining notes are on the crystal's structure and ground state.", "Another structure of this formula, a measured one (COD 2107064) in space group Pnma, lies 65 meV per atom below the crystal."]}, "run_times": {"this_property": ["HSE06 single point with band energies (4 atoms, 192 k-points, bands at 2 k-points): 14 s on 16 vCPUs (AMD EPYC).", "r²SCAN single point, 2 runs (4 atoms): 5 s (147 k-points) and 6 s (605 k-points) on 4 vCPUs (AMD EPYC).", "r²SCAN single point with band energies, 2 runs (4 atoms, 324 k-points): 7 s (bands at 13 k-points) and 11 s (bands at 121 k-points) on 4 vCPUs (AMD EPYC).", "r²SCAN+SOC single point with band energies (4 atoms, 192 k-points, with a search for the band edges over many further k-points): 7 s on 16 vCPUs (AMD EPYC).", "Together these used 7.5 vCPU-minutes.", "Of these, the runs added for a study of the band edges with spin–orbit coupling (methods run: r²SCAN, r²SCAN+SOC) used 3.8 vCPU-minutes.", "A calculation may also rest on runs that weren't added for it."]}}